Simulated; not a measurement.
{"property": "XPS core-level shifts at a defect", "host": "rock-salt MgO", "formula": "MgO", "space_group": "Fm-3m", "defect": "an interstitial H", "symbol": "H_i(+1)", "charge": 1, "series": ["Core-level shifts of the host's atoms around an interstitial guest in rock-salt MgO"], "method": "Every value is calculated by DFT, and not measured, in the plane-wave PAW program VASP 6.6.1. The cell has 160 sites, on a lattice from r²SCAN in our DFT code, with one mean-value k-point, a cutoff of 410 eV and the PAW files H, Mg_GW and O. The start is the lowest state of this charge in an earlier search of many sites, shapes and spins, in r²SCAN and HSE06. Its relaxation is in the meta-GGA r²SCAN, as a closed shell. That state's bonds, charges and core levels are used to choose at most three atoms, within 5.5 Å of the defect. On that structure, r²SCAN, the screened hybrid HSE06 and the GGA PBEsol give each one's binding energy as the difference of two total energies (ΔSCF), without and with a whole core hole. Its electron leaves the cell, the valence electrons relax, and the atoms and the other core electrons are held. The hole has no spin, and there is no spin–orbit coupling. Such an energy holds a constant of the PAW file, so only its shift is given, from a reference in the same supercell. Our own code aligns each cell with the perfect one by its far atoms' core levels, and takes out the potential of a charged defect's images, as Kumagai and Oba's point charges (Phys. Rev. B 89, 195205) in the crystal's calculated static permittivity. Bader charges are from critic2, with the smooth valence density summed in the whole density's basins, so they can differ from all-electron ones. The warm-ups start from neutral atoms' density, which in a charged cell draws a harmless warning from VASP's mixer (BRMIX).", "definitions": "A positive shift is to a higher binding energy. It's that between two peaks of one sample, with one Fermi level, in the limit of few defects. A defect that moves the Fermi level also moves all the peaks together, which isn't counted. A charged defect's own potential is counted, with no screening by free carriers or by a nearby defect of the other sign. The initial-state part is from the Kohn–Sham core level in the ground state, and the screening part is the rest, which is negative where the electrons screen the hole better than at the reference. The final state is the one that an SCF with a closed shell reached, and there are no satellites, widths or intensities. Few atoms lie beside a dilute defect, so a shift doesn't show that its peak could be seen. A small v is a vacancy.", "lab_check": "This method missed its lab check, whose mark was a mean miss of 25%. On 36 shifts of a host's atom with one or two known bonds changed, r²SCAN's mean miss was 0.63 eV, or 56% of the measured shifts' mean size (59% in HSE06 and 52% in PBEsol). Of the 34 that were measured at 0.3 eV or more, it gave 33 the right sign and 1 almost no shift, but it gave the smaller shift of Si–H in silicon the wrong sign. All are lines of O, C, Si, Ge or As, so no metal's line was checked, and none was measured at a lone defect in a bulk crystal. They are of the same bond at a surface, at an interface or in a film, where its strain, screening and charge differ. Our shift was too large in 13 of the 14 where our defect was charged (mostly O–H), and too small in 15 of the 22 where it was neutral. On 6 shifts between two forms of a guest, mostly in heavily doped or implanted samples, r²SCAN's mean miss was 2.55 eV (89%), with every sign right. Most of that miss is from two shifts in SiO₂ between forms of opposite charge, which it made about 2.5 times too large.", "known_error": "In our tests in r²SCAN, a cell about twice as large moved 35 shifts at 16 charged defects by a mean 0.02 eV (1.5% of their mean size) and at most 0.08, and 12 shifts at 6 neutral ones by a mean 0.04 eV (6%) and at most 0.15, at a deep defect in silicon. A cutoff of 600 eV with harder PAW files for the light elements moved 20 shifts by a mean 0.01 eV (0.7%). Like atoms' core levels in the perfect cells differ by up to 0.04 eV, and mostly by under 0.01, so a shift of under 0.1 eV means little. Searching 61 defects again, with three times the random moves, found a lower state at 7 of their 183 stable charges (4%).", "notes": ["H has no core level.", "In our test on one pair of gas molecules, the frozen core of this PAW file for Mg made the Mg 2p shift 13% larger than all-electron ΔSCF's in PySCF.", "In the lab check, r²SCAN gave this defect's O with 1 H at 0.98 Å and 6 Mg at 2.17 to 2.29 Å a 1s shift of +3.27 eV from the host's mean line. That is 92% off the +1.70 eV that was measured for the same bonds at a surface, at an interface or in a film (Ciston 2008, arXiv 0809.2459)."], "lines": [{"line": "O 1s", "atom": "O2", "which": "an O that is bonded to H, and is on or near a site of its own, 1.0 Å from the nearest part of the defect", "neighbours_in_r²SCAN": "1 H at 0.98 Å and 6 Mg at 2.17 to 2.29 Å", "Bader_charge_in_r²SCAN_e": -1.5, "against": "the line of O in the perfect crystal", "shift_eV": {"r²SCAN": 3.26, "HSE06": 3.27, "PBEsol": 3.01}, "agreement_between_methods": "The three methods agree on the sign. They span 0.26 eV, or 8% of their mean size.", "parts_in_r²SCAN_eV": {"initial_state": 2.94, "screening": 0.32}, "alignment_and_images_included_in_r²SCAN_eV": 0.38, "reference_sites_in_r²SCAN": [{"neighbours": "6 Mg at 2.10 Å", "Bader_charge_e": -1.67}]}, {"line": "Mg 2p", "atom": "Mg3", "which": "the Mg whose bonds the defect changes most, or one of several such, which is on or near a site of its own, 1.9 Å from the nearest part of the defect", "neighbours_in_r²SCAN": "1 H at 1.93 Å and 6 O at 1.97 to 2.29 Å", "Bader_charge_in_r²SCAN_e": 1.66, "against": "the line of Mg in the perfect crystal", "shift_eV": {"r²SCAN": 0.68, "HSE06": 0.67, "PBEsol": 0.65}, "agreement_between_methods": "The three methods agree on the sign. They span 0.03 eV, or 5% of their mean size.", "parts_in_r²SCAN_eV": {"initial_state": 0.72, "screening": -0.04}, "alignment_and_images_included_in_r²SCAN_eV": 0.38, "reference_sites_in_r²SCAN": [{"neighbours": "6 O at 2.10 Å", "Bader_charge_e": 1.67}]}], "structure_in_r²SCAN": {"shape": "One H lies between the sites, with 1 O at 0.98 Å.", "largest_force_eV_per_Å": 0.02, "triplet_above_the_closed_shell_at_this_structure_and_k_point_eV": 6.09, "nearest_and_most_shifted_atoms": {"columns": "atom, x, y and z (Å from the defect's middle), Bader charge (e), and initial-state shift (eV; Mg 2p and O 1s) from its own site in the perfect crystal, or for one of the defect's own atoms from its reference", "rows": ["H1 0.000 0.000 0.000 +0.56 –", "O2 0.561 0.563 0.566 -1.50 +2.94", "Mg3 0.618 0.620 -1.722 +1.66 +0.72", "Mg4 0.617 -1.726 0.620 +1.66 +0.72", "Mg5 -1.725 0.618 0.620 +1.66 +0.72", "O6 -1.494 0.567 -1.491 -1.66 +0.60", "O7 0.566 -1.494 -1.491 -1.66 +0.60", "O8 -1.496 -1.494 0.569 -1.66 +0.59", "Mg9 -1.533 -1.533 -1.529 +1.67 +0.33", "Mg10 2.729 0.552 0.554 +1.67 +0.61", "Mg11 0.548 0.551 2.733 +1.67 +0.61", "Mg12 0.549 2.734 0.553 +1.67 +0.61", "O13 2.656 0.566 -1.542 -1.66 +0.47", "O14 0.564 2.660 -1.544 -1.66 +0.47", "O15 2.657 -1.548 0.568 -1.67 +0.47", "O16 -1.548 2.659 0.569 -1.67 +0.47"]}, "primitive_cell_Å": ["2.1019 -2.1019 0.0000", "-2.1019 0.0000 -2.1019", "2.1019 2.1019 0.0000"], "supercell_matrix": [[1, 4, 5], [-1, -2, 3], [3, -2, -1]], "nearest_image_Å": 12.6}, "run_times": ["r²SCAN relaxation in VASP, with core levels, a triplet's single point and Bader charges (161 atoms): 471 s on 16 vCPUs (AMD EPYC).", "r²SCAN relaxation of the perfect cell in VASP, with core levels and Bader charges (160 atoms): 262 s on 16 vCPUs (AMD EPYC).", "r²SCAN single point in VASP, and its Bader charges in critic2, 2 runs (160 to 161 atoms): 194 to 300 s each on 16 vCPUs (AMD EPYC).", "r²SCAN single points without a core hole and with each, in VASP, from a semilocal warm-up, 3 runs (160 to 161 atoms): 244 to 536 s each on 16 vCPUs (AMD EPYC).", "HSE06 single point without a core hole, in VASP, from a semilocal warm-up, 2 runs (160 to 161 atoms): 408 to 462 s each on 16 vCPUs (AMD EPYC, Intel Xeon).", "HSE06 single point with a core hole, in VASP, from a semilocal warm-up, 4 runs (160 to 161 atoms): 423 to 730 s each on 16 vCPUs (AMD EPYC, Intel Xeon).", "PBEsol single points without a core hole and with each, in VASP, from a semilocal warm-up, 3 runs (160 to 161 atoms): 115 to 259 s each on 16 vCPUs (AMD EPYC, Intel Xeon).", "PBEsol single point without a core hole, in VASP, from a semilocal warm-up (160 atoms): 59 s on 16 vCPUs (AMD EPYC)."]}